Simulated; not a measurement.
{"step": "NbF5* + H* → NbF4* + HF*", "face": "NbSi₂(10-12)", "about": "Part of a network of reactions for the thermal atomic layer deposition of NbSi2 on itself. The slab was cut from the crystal at rev-vdW-DF2's lattice (a = 4.810, c = 6.607 Å), and is 7.6 Å thick, with its lowest 52% of atoms held and Si outermost. In rev-vdW-DF2 it had the lowest surface energy, by only 1 to 3%, of 24 endings of 6 low-index faces that aren't polar, each in its smallest cell, at chemical potentials midway between those of the film's equilibria with its two neighbouring solids. In rev-vdW-DF2's tests of this slab with Cl, CO and an adatom, a finer k-mesh than the energies' moved an energy of adsorption by up to 0.006 eV (0.5%), a wider cell (where the site was the same) by 0.01 eV (1.0%), and more held layers by 0.03 eV (2.5%), where the percentages are of those energies' mean size.", "method": "Plane-wave PAW DFT in our DFT code. rev-vdW-DF2 made the structures and vibrations, from starts that learned potentials proposed, and r²SCAN+rVV10, optB88-vdW and RPBE are single points on those structures. optB88-vdW is close kin to rev-vdW-DF2, so their agreement shows little, and RPBE has no dispersion, so it binds large fragments too weakly. A star marks what is adsorbed. Each fragment is alone in its cell on a clean face, where a film that grows is crowded and rough. Energies are electronic, with no zero-point energy unless they say so. The slab is Nb27Si60, with its lowest 45 atoms held, in a cell of 1.53 nm² by 25 Å, with a dipole correction. Its k-mesh is 2×2 shifted for structures and 3×3 shifted for energies, which are extrapolated from a Gaussian smearing of 0.2 eV. Each energy had a search for lower electronic states. rev-vdW-DF2's also tested for a magnet, and the other methods have spin only where it found one. Wavenumbers are with the slab held still, so by the reduced mass the stretch of a bond to one of its atoms is too low, by up to about half where that atom is much the lighter. Reactants and products are each at their lowest found, and apart, from runs that aren't among those timed here. For a metal complex that any cycle doses, a whole silane, H2, O2, O3 and N2O, that is only among the forms in which it lands from the gas. Atoms count as bonded within 1.22 times the sum of their covalent radii plus 0.1 Å, and hollows of different stacking aren't told apart.", "search": "The learned potential PET-MAD began 18 scans and 40 guesses with the bonds half made, and refined the lowest, which it also tried at 24 other places. Another learned potential climbed from 32 copies of the lowest tops. DFT tried 3 of the lowest paths, and a lower one may exist. Moves between sites and conformers are taken to be faster than the step. One calculator jumped between all these structures, which is the likely cause of any warning on its trajectory's energy.", "known_errors": ["Against 15 barriers of small molecules on Ru, Rh, Ir and NiAl, derived from measurements (three are those of functionals that match molecular beams, one of them RPBE), the mean absolute error was 0.41 eV (46% of the mean size) in rev-vdW-DF2, 0.50 (55%) in r²SCAN+rVV10, 0.35 (39%) in optB88-vdW and 0.16 (18%) in RPBE. On average rev-vdW-DF2 put the 7 from the gas 0.56 eV (77%) too low, the 5 splittings on the surface 0.29 eV (31%) too low and the 3 recombinations 0.28 eV (22%) too high. In rev-vdW-DF2, 29 differences between them of over 0.2 eV (0.87 on average) were 58% off, and 86% had the right sign. So rev-vdW-DF2 missed our pass mark (0.2 eV and 25%, with differences under 50% off and 85% right in sign). RPBE met it. Trends between faces are barely tested. No measured case had a halogen, a precursor or a large ligand, or was on Mo or a silicide.", "In all 26 whole reactions that were checked against tabulated enthalpies (of metal halides, carbonyls and RuO₄), all four methods put the way from the gaseous precursor to the film too far uphill, by a mean 1.6 to 1.9 eV a molecule (47% to 57% of the mean size). Their spread doesn't show this error, and how it's shared among the steps is unknown.", "A random 162 steps were searched again on PET-MAD alone, about three times as hard and from another seed. In rev-vdW-DF2 its top was over 0.1 eV lower (about 14% of a typical barrier) in 24, and that much higher in 11. Only 10 of the lower ones were converged saddles that lead to the products, and those were at most 0.5 eV lower.", "As a test of the program alone, VASP made r²SCAN+rVV10 single points on the same structures for 1099 steps of smaller fragments without spin. Its barriers differed from our DFT code's by a mean 0.004 eV (0.6% of their mean size), and by at most 0.03."], "outcome": "The top is a saddle that was converged on DFT's forces, with a negative curvature along its mode. DFT relaxations from its two sides gave the structures before and after it. Those could stop at 0.05 eV/Å, so either may be a shelf and no true minimum. It's the highest point of a path of several stages, not all of which DFT followed.", "top_above_the_reactants_eV": {"rev-vdW-DF2": 1.79, "r²SCAN+rVV10": 1.98, "optB88-vdW": 1.87, "RPBE": 1.55, "range": "0.43 eV, 24% of their mean size (0.19 eV without RPBE)"}, "reaction_energy_eV": {"rev-vdW-DF2": 0.79, "r²SCAN+rVV10": 1.03, "optB88-vdW": 0.82, "RPBE": 0.07, "range": "0.96 eV, 142% of their mean size (0.24 eV without RPBE)", "signs": "agree"}, "rates": {"about": "By transition-state theory, at kT/h over the highest in free energy of the top and the two sides, with no tunnelling, diffusion or count of equivalent paths. Where two fragments meet, a constant is per site, and is to be multiplied by both coverages. The adsorbate's atoms vibrate harmonically on a rigid slab, with imaginary modes and those under 50 cm⁻¹ raised to that, which understates the entropy of what is loosely bound.", "°C": [200, 300, 400], "forward": {"rev-vdW-DF2_zero_point_change_to_the_top_eV": 0.03, "rev-vdW-DF2_prefactor_over_the_top_at_300_°C_per_s": "5.3e+13", "log10_rate_constant_per_s": {"rev-vdW-DF2": [-5.8, -2.3, 0.2], "r²SCAN+rVV10": [-7.8, -4.0, -1.3], "optB88-vdW": [-6.6, -3.0, -0.5], "RPBE": [-3.2, -0.2, 2.0], "range": [4.6, 3.8, 3.3], "range_without_RPBE": [2.0, 1.7, 1.5]}}, "backward": {"rev-vdW-DF2_zero_point_change_to_the_top_eV": -0.01, "rev-vdW-DF2_prefactor_over_the_top_at_300_°C_per_s": "2.0e+11", "log10_rate_constant_per_s": {"rev-vdW-DF2": [0.8, 2.7, 3.9], "r²SCAN+rVV10": [1.4, 3.1, 4.3], "optB88-vdW": [0.3, 2.2, 3.6], "RPBE": [-4.3, -1.6, 0.3], "range": [5.7, 4.7, 4.0], "range_without_RPBE": [1.1, 0.9, 0.7]}}}, "in_rev-vdW-DF2": {"apart": {"NbF5*": "Nb to 2 Nb and 3 Si; F to 1 Si (×3); F to 1 Nb", "H*": "H to 1 Nb and 1 Si", "NbF4*": "Nb to 1 Nb and 2 Si; F to 1 Si", "HF*": "no bond to the slab"}, "along_the_path": {"before": {"eV_against_the_top_on_the_structures_mesh": -0.02, "parting_Nb1–F6_Å": 2.49, "forming_F6–H7_Å": 0.97, "bonded": "Nb to 2 Nb and 2 Si; F to 1 Si (×2); F to 1 Nb"}, "top": {"eV_against_the_top_on_the_structures_mesh": 0.0, "parting_Nb1–F6_Å": 2.92, "forming_F6–H7_Å": 0.96, "bonded": "Nb to 2 Nb and 3 Si; F to 1 Si (×2); F to 1 Nb"}, "after": {"eV_against_the_top_on_the_structures_mesh": -0.02, "parting_Nb1–F6_Å": 3.56, "forming_F6–H7_Å": 0.95, "bonded": "Nb to 2 Nb and 3 Si; F to 1 Si (×2); F to 1 Nb"}}, "at_the_top": {"bonds_to_the_slab_Å": {"Nb1–Nb(s)": [2.84, 2.99], "Nb1–Si(s)": [2.93, 3.02, 3.25], "F2–Si(s)": [1.88], "F3–Si(s)": [1.77], "F4–Nb(s)": [2.24]}, "own_bonds_Å": {"Nb1–F2": 2.09, "Nb1–F3": 2.24, "Nb1–F4": 2.01, "Nb1–F5": 1.86, "F6–H7": 0.96}, "bader_charge_e": -1.25, "bader_charges_e": {"Nb1": 1.78, "F2": -0.8, "F3": -0.84, "F4": -0.69, "F5": -0.6, "F6": -0.74, "H7": 0.64}, "work_function_eV": {"clean": 4.98, "with_it": 5.13}, "d_band_centre_of_the_bonded_atoms_when_clean_eV": 0.62, "largest_move_of_a_slab_atom_Å": 0.15, "wavenumbers_cm-1": "52i 54 71 91 104 120 135 152 166 190 219 274 291 315 347 380 412 425 479 649 3398", "structure_Å": "Nb1 0.00 0.00 1.39; F2 -2.08 0.13 1.43; F3 -0.91 -2.04 1.58; F4 1.46 -1.37 1.57; F5 0.92 1.05 2.62; F6 -1.23 2.59 1.95; H7 -1.52 2.89 1.09; Nb(s) 0.12 1.31 -1.13; Nb(s) 1.54 -1.54 -0.66; Si(s) -2.27 0.29 -0.43; Si(s) -0.90 -2.79 -0.02; Si(s) 2.50 0.96 -0.01"}}, "run_times": ["a search for a fragment's poses with the learned potential PET-MAD (93 atoms): 901 s on 16 vCPUs (AMD EPYC).", "a search for a step's saddles with the learned potential PET-MAD (94 atoms): 2,204 s on 16 vCPUs (AMD EPYC).", "rev-vdW-DF2 search for a saddle and its ends in our DFT code, with the learned potential PET-MAD choosing the steps, 2 runs (94 atoms): 713 to 1,076 s each on 16 vCPUs (AMD EPYC).", "rev-vdW-DF2 relaxation of a slab in our DFT code (87 atoms): 33 s on 16 vCPUs (AMD EPYC).", "rev-vdW-DF2 single point on a slab in our DFT code, with a search for lower electronic states, 3 runs (87 to 94 atoms): 16 to 323 s each on 16 vCPUs (AMD EPYC).", "r²SCAN+rVV10 single point on a slab in our DFT code, with a search for lower electronic states, 2 runs (87 to 94 atoms): 89 to 182 s each on 16 vCPUs (AMD EPYC).", "optB88-vdW single point on a slab in our DFT code, with a search for lower electronic states, 2 runs (87 to 94 atoms): 48 to 78 s each on 16 vCPUs (AMD EPYC).", "RPBE single point on a slab in our DFT code, with a search for lower electronic states, 2 runs (87 to 94 atoms): 24 to 50 s each on 16 vCPUs (AMD EPYC).", "searches for saddles and their ends with a learned potential, and not DFT (94 atoms): 54 s on one shared H100.", "rev-vdW-DF2 force constants of an adsorbate by finite differences in our DFT code, 2 runs (94 atoms): 327 to 375 s each on 16 vCPUs (AMD EPYC)."]}